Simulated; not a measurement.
{"formula": "Ti6AgSn", "space_group": "P-6m2", "property": "magnetic moments under pressure", "method": {"name": "r²SCAN, from cells of slightly less and more volume with the shape and atoms relaxed, at 0 K", "program": "dft", "known_error": "In our tests of r²SCAN on three strongly magnetic metals, the net moment's fall with pressure was within 12% of the measured one in two of them, but three times too small in YFe₂, and in 29 crystals whose d ln m/d ln V was 1 or more, another meta-GGA found no magnetic order in half, and typically differed by a factor of two in the rest."}, "notes": ["The values leave out spin–orbit coupling.", "The remaining notes are on the crystal's structure and ground state.", "r²SCAN can give a metal moments that are too large, or that the real one lacks, and can choose the wrong order."], "caution": "The crystal's structure or ground state is in some doubt; see the notes after the results.", "values": {"log_moment_slope_with_log_volume": 2.18, "hydrostatic_bulk_modulus_GPa": 110}, "structure": {"cell": {"a": 5.852, "c": 4.781}, "sites": [["Ti", "3j", 0.4996, 0.5004, 0], ["Ti", "3k", 0.8315, 0.1685, 0.5], ["Ag", "1a", 0, 0, 0], ["Sn", "1d", "1/3", "2/3", 0.5]], "relaxed_in": "r²SCAN", "starting_structure": "a calculated one from the Alexandria database"}, "ground_state": {"method": "r²SCAN", "program": "dft", "energy_above_hull_meV_per_atom": 63, "magnetic_order": "antiferromagnetic"}, "notes_on_the_results": {"notes": ["With 2% less and more volume (steps of 0.02 in ln V), and the shape and atoms relaxed, in the same magnetic order, the pressure changes by +2.30 and −2.11 GPa, which is a bulk modulus of 110 GPa. Each 1% of volume changes a by 0.33% and c by 0.34%.", "The integral of the spin density's size, which is 0.69 μB per atom, changes by −4.38% when squeezed and by +4.34% when stretched, so d ln m/d ln V is 2.18.", "The remaining notes are on the crystal's structure and ground state.", "In its magnetic order, a distortion strains the crystal by up to 1.0% and shifts atoms by up to 0.05 Å, which is averaged out in the structure that is given."]}, "run_times": {"this_property": ["r²SCAN relaxation in a fixed cell, 8 runs (16 atoms, 320 k-points, spin-polarised): from 74 s (2 steps) to 2.7 min (4 steps) on 16 vCPUs (Intel Xeon), summing to 16 min."]}}